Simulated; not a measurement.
{"formula": "Y2RhPt3Al4", "space_group": "P-4m2", "property": "Bader charges", "method": {"name": "r²SCAN, with Bader's analysis of the density", "program": "our DFT code", "known_error": "In our tests on over 100 crystals, our DFT code's and VASP's mean charges of an element differed by 0.01 e in the median, and by about 0.3 e at most, in perchlorates, where our DFT code's match a calculation with all the electrons."}, "notes": ["Sites are numbered by element in the order of the structure's list, and are given only where an element's atoms differ by 0.05 e or more.", "A Bader charge is not an oxidation state: in a salt it's usually smaller, and in an alloy it also counts how the atoms share the space.", "Our own script averages the atoms' charges, and gives any maximum of the density on a bond between two like atoms of a non-metal or metalloid to those atoms.", "Electrons between the atoms, as in an electride, count as an atom's unless the density has a maximum there.", "The values leave out spin–orbit coupling."], "values": {"mean_charges_e": {"Y": 1.83, "Rh": -1.72, "Pt": -3.14, "Al": 1.87}, "charges_of_unlike_sites_e": {"Pt1": -2.38, "Pt2": -3.52}, "mean_basin_volumes_Å3": {"Y": 15.4, "Rh": 24.1, "Pt": 32.8, "Al": 6.8}}, "structure": {"cell": {"a": 4.195, "c": 10.272}, "sites": [["Y", "2g", 0, 0.5, 0.2462], ["Rh", "1a", 0, 0, 0], ["Pt", "1b", 0.5, 0.5, 0], ["Pt", "2g", 0, 0.5, 0.6365], ["Al", "1c", 0.5, 0.5, 0.5], ["Al", "1d", 0, 0, 0.5], ["Al", "2g", 0, 0.5, 0.8745]], "relaxed_in": "r²SCAN", "starting_structure": "a calculated one from the Alexandria database"}, "ground_state": {"method": "r²SCAN", "program": "our DFT code", "energy_above_hull_meV_per_atom": 33, "magnetic_order": "none"}, "run_times": {"this_property": ["Our DFT code, r²SCAN single point with Bader charges (10 atoms, 486 k-points): 46 s on 4 vCPUs (Intel Xeon)."]}}